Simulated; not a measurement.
{"formula": "PdAuF6", "space_group": "P2_1/c", "property": "lattice thermal conductivity", "of": {"temperature_K": 600}, "method": {"name": "the phonons' Boltzmann equation by relaxation times, with three-phonon and isotope scattering but none by spins, and wave-like tunnelling between branches, on forces from r²SCAN+rVV10", "program": "The DFT code and phono3py 4.13, with our own scripts for the force constants", "known_error": "In our tests near 300 K, some in PBEsol, crystals that were too anharmonic for this method or had imaginary modes came out at 0.3 to 4 times the measured value."}, "notes": ["The crystal is taken as perfectly ordered, and any mixing of its elements on one kind of site, as in a solid solution, would usually lower the conductivity, and greatly if their masses differ widely.", "The forces are those of the antiferromagnetic state that was calculated, at 0 K. Heat that the spins carry is left out, and so is their scattering of phonons. That scattering would lower the lattice's part, above all where the spins are disordered. In our test at 300 K, MnF₂, MnO and MnTe, and NiO and Fe₂O₃ with a U, came out at 0.7 to 1.4 times their measured conductivities, but Cr₂O₃ at 3.4 times.", "Wavevectors q are in the reciprocal axes of the conventional cell.", "The values leave out spin–orbit coupling.", "The remaining notes are on the crystal's structure and ground state.", "Without a U, the gap in r²SCAN+rVV10 of a compound with moments on an open d shell can be several times too narrow.", "With spin–orbit coupling a gap in r²SCAN+rVV10 is usually too narrow, so it needn't be nearer the real one than the gap without.", "r²SCAN+rVV10 can choose the wrong magnetic order, or give one to a crystal that really has none."], "caution": "Some of these results are doubtful; see the notes after them.", "structure": {"cell": {"a": 4.947, "b": 5.332, "c": 10.068, "beta": 125.22}, "sites": [["Pd", "2a", 0, 0, 0], ["Au", "2d", 0.5, 0, 0.5], ["F", "4e", 0.063, 0.0683, 0.2025], ["F", "4e", 0.2419, 0.6873, 0.0831], ["F", "4e", 0.4143, 0.1692, 0.0801]], "relaxed_in": "r²SCAN+rVV10", "starting_structure": "a calculated one from the Alexandria database"}, "values": {"conductivity_W_per_m_K": null}, "ground_state": {"method": "r²SCAN+rVV10", "program": "dft", "energy_above_hull_meV_per_atom": 59, "magnetic_order": "antiferromagnetic"}, "notes_on_the_results": {"notes": ["Those differ slightly, which adds to the error of any difference between the runs, and can by itself fail a check.", "The conductivity isn't settled, since the fitted force constants give imaginary phonons, among them one of 6i cm⁻¹ at q = (0, 0, 1/3) (in the Brillouin zone of P2_1/c), moving the atoms mostly along b, with 47% of its kinetic energy on Au, 28% on F and 25% on Pd, which may be the fit's error or a real instability.", "With the imaginary modes simply left out, phono3py gives 1.8 W/(m K) at 600 K, as a mean over directions, with principal values from 1.1 to 2.2. That is by relaxation times and tunnelling, and without four-phonon scattering. It may be far off, and counts as no value. In our test in DFT, five real crystals with modes of up to 110i cm⁻¹ came out at 0.3 to 1.9 times their measured conductivities.", "In its harmonic spectrum, by frozen waves, a mode at Γ or on the zone's boundary is too soft, beside the calculation's noise, to be sure of its frequency or that it's real.", "The remaining notes are on the crystal's structure and ground state.", "Another structure of this formula, one built by analogy with a form of AgPdF₆, in space group P-1, lies 10 meV per atom below the crystal."]}, "run_times": {"this_property": ["Drawing of randomly displaced supercells: 2 s on 4 vCPUs (AMD EPYC).", "r²SCAN+rVV10 single point, 6 runs (spin-polarised): from 74 s (48 atoms, 12 k-points) to 8.9 min (80 atoms, 12 k-points) on 16 vCPUs, summing to 26 min.", "r²SCAN+rVV10 single point, 84 runs (spin-polarised): from 18 s (64 atoms, 12 k-points) to 2.2 min (80 atoms, 12 k-points) on 16 vCPUs, summing to 66 min.", "PBEsol+U single point, 4 runs (16 atoms, spin-polarised): from 17 s (24 k-points, light settings) to 28 s (48 k-points) on 4 vCPUs (Intel Xeon), summing to 97 s.", "PBEsol+U single point (16 atoms, 192 k-points, spin-polarised): 40 s on 16 vCPUs (Intel Xeon).", "PBEsol+U search for the lowest filling of the orbitals, 2 runs (16 atoms, 12 k-points, spin-polarised, light settings): 13 to 15 s each on 4 vCPUs (Intel Xeon).", "PBEsol+U relaxation, 2 runs (16 atoms, spin-polarised): 18 s (90 k-points, 9 steps) and 22 s (180 k-points, 2 steps) on 16 vCPUs (Intel Xeon).", "PBEsol+U single point with band energies, 2 runs (16 atoms, 180 k-points, spin-polarised): 47 s (bands at 34 k-points) and 49 s (bands at 320 k-points) on 16 vCPUs (Intel Xeon).", "PBEsol+U DFPT permittivity and Born charges with their ground state (16 atoms, 180 k-points, further k-points of its own for the field's response, spin-polarised): 1.7 min on 16 vCPUs (Intel Xeon).", "phono3py, harmonic phonons, after a fit of force constants to given forces (16 atoms, 495 q-points): 95 s on 16 vCPUs (AMD EPYC).", "phono3py, phonon Boltzmann transport by relaxation times with three-phonon scattering, after a fit of force constants to given forces (16 atoms, 495 q-points): 4.6 min on 16 vCPUs (AMD EPYC).", "Together these used 28 vCPU-hours."]}}